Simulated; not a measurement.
{"formula": "K2PbCl4F2", "space_group": "C2/m", "property": "refractive index and optical absorption", "method": {"name": "r²SCAN+rVV10 by independent particles, moved to HSE06's gap, without excitons, local fields, phonons or spin–orbit coupling", "program": "dft", "known_error": "In our tests on 54 crystals with direct gaps over 1.2 eV, it missed the refractive index measured below the gap by 3% on average, while Abbe numbers were about a quarter too high, and absorption near the edge was often only half the measured."}, "notes": ["If p, d or f levels of Pb form a band edge, spin–orbit coupling mixes them, which can brighten a weak or forbidden transition, though not one that parity forbids, and can shrink the spread between polarisations.", "The onsets share the error of HSE06's gap. In our tests on 150 semiconductors to which it gave 1 to 4 eV, HSE06 missed the measured gap by 0.3 eV on average, and was up to about 1 eV too narrow in ionic ones.", "If this is a halide perovskite, its gap with the coupling is far too narrow: in our tests by 0.5 eV with germanium, and in static cubic cells by 1.1 to 2.1 with tin and 1.5 with lead.", "The remaining notes are on the crystal's structure and ground state.", "The gap of a halide in r²SCAN+rVV10 is typically 25 to 35% too narrow, by our tests."], "caution": "The crystal's structure or ground state is in some doubt; see the notes after the results.", "structure": {"cell": {"a": 11.234, "b": 6.991, "c": 6.972, "beta": 127.19}, "sites": [["K", "4i", 0.2526, 0, 0.7029], ["Pb", "2a", 0, 0, 0], ["Cl", "8j", 0.0399, 0.2539, 0.7888], ["F", "4i", 0.2258, 0, 0.3011]], "relaxed_in": "r²SCAN+rVV10", "starting_structure": "a calculated one from the Alexandria database"}, "values": {"refractive_index_at_long_wavelengths": 1.74, "electronic_permittivity": 3.01, "refractive_index_at_589_nm": 1.78, "refractive_index_at_589_nm_by_polarisation": {"nearly perpendicular to the bc plane": 1.66, "at 8° from c": 1.83, "along b": 1.84}, "birefringence_at_long_wavelengths": 0.146, "birefringence_at_589_nm": 0.179, "abbe_number": 20, "onset_of_direct_absorption_at_1_per_μm_eV": 3.57, "onset_above_band_gap_eV": 0.57, "onset_of_direct_absorption_at_10_per_μm_eV": 3.9, "direct_absorption_at_589_nm_per_μm": 0, "efficiency_of_an_ideal_solar_cell_0.5_μm_thick_by_direct_absorption_percent": 1.0}, "ground_state": {"method": "r²SCAN+rVV10", "program": "dft", "energy_above_hull_meV_per_atom": 25, "magnetic_order": "none"}, "notes_on_the_results": {"notes": ["Every transition is moved up by 0.84 eV, which makes the least direct gap 3.00 eV, as in HSE06. That is also its band gap.", "The transition across r²SCAN+rVV10's least direct gap, at Γ, is forbidden or nearly so: its Kane energy 2|p|²/m is under 0.01 eV. The first transition at that point whose mean Kane energy is 1 eV or more lies 0.70 eV higher.", "Direct absorption that is under 1 per μm, but can still matter in a thick piece, begins at the least direct gap of 3.00 eV.", "Some polarisation reaches 1 per μm at 3.48 eV, and at 3.73 eV all of them do, a spread of 0.25 eV. The first polarisation lies along b and the last nearly perpendicular to the bc plane, 90° apart.", "Up to 10 eV, the mean ε₂, smoothed by 0.1 eV, has peaks of 1.6 at 4.2 eV, 1.7 at 5.3 eV, 3.2 at 6.6 eV and 3.6 at 9.6 eV.", "Sunlight (AM1.5G) offers 1.9 mA/cm² above the band gap of 3.00 eV, of which a film 500 nm thick on a mirror, with no reflection at its front, absorbs 0.4. With only the radiative loss of a perfect absorber with that gap, a film's efficiency would be 1.0%.", "The remaining notes are on the crystal's structure and ground state.", "The crystal's relaxation moved far from the starting structure."]}, "run_times": {"this_property": ["HSE06 single point with band energies (9 atoms, 48 k-points, bands at 2 k-points): 11 s on 16 vCPUs (Intel Xeon).", "r²SCAN+rVV10 single point with independent-particle optics (9 atoms, 72 k-points, 36-point k-mesh for the optics, 78 bands, k·p interpolation between the k-points): 60 s on 4 vCPUs (Intel Xeon).", "r²SCAN+rVV10 single point with independent-particle optics (9 atoms, 72 k-points, 1 k-point for the optics, 17 empty bands): 32 s on 4 vCPUs (Intel Xeon).", "Together these used 9.1 vCPU-minutes."]}}